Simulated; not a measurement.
{"formula": "ZnBe2Se3", "space_group": "Cc", "property": "point defect", "of": {"defect": "interstitial Se"}, "method": {"name": "HSE06 supercell at one k-point, with the atoms held where r²SCAN left them after a search in PBEsol, and corrected for its size", "program": "VASP 6.6.1, with our DFT code for the band gap and the permittivities, and pydefect 0.10.1 for the correction", "known_error": "This sort of defect wasn't checked systematically, but donors' levels deeper than 0.1 eV were 0.3 eV from measured ones on average, and anion vacancies' 0.5 eV."}, "notes": ["Charges from +2 to −2 were calculated, in a supercell of 48 atoms whose images lie 9.9 Å apart. There, at one mean-value k-point, away from Γ, VASP relaxed 16 defect structures with PBEsol, and then, with r²SCAN, the best at each charge that the defect held. A relaxation stops, often at its first step in the second functional, once it is predicted to gain under 4 meV more in the first or 8 meV in the second, and that gain is counted. One that runs out of steps may have up to 50 meV left. The size correction (after Kumagai and Oba) uses a static permittivity of 8.2 to 8.3 by axis.", "VASP then ran HSE06 on six of the defect's structures and on the perfect cell, with the atoms held. Those are the states that were stable in r²SCAN or might become so, and the hybrid hasn't tested any other charge. The valence-band top is the perfect cell's highest level, moved by r²SCAN's step from its k-point to the true top, and the gap of 3.5 eV is HSE06's by our DFT code.", "Only its likeliest places were calculated, so a lower one may have been missed. Only the nearest neighbours are listed, so longer bonds may be left out.", "The remaining notes are on the crystal's structure and ground state.", "The gap in r²SCAN is typically 20 to 30% too narrow, by our tests."], "caution": "Some of these results are doubtful; see the notes after them.", "values": {"host_band_gap_eV": 3.53, "stable_charges": [2, 0, -2], "further_charges_may_be_stable": true, "transition_levels": [{"charges": "+2/0", "above_valence_band_eV": 0.39, "below_conduction_band_eV": 3.14}, {"charges": "0/-2", "above_valence_band_eV": 2.73, "below_conduction_band_eV": 0.8}]}, "structure": {"cell": {"a": 6.517, "b": 11.322, "c": 6.505, "beta": 109.1}, "sites": [["Zn", "4a", 0, 0.0863, 0], ["Be", "4a", -0.0002, 0.4167, 0.0014], ["Be", "4a", 0.002, 0.2543, 0.502], ["Se", "4a", 0.1047, 0.4183, 0.3682], ["Se", "4a", 0.1349, 0.2621, 0.8701], ["Se", "4a", 0.1394, 0.0951, 0.3934]], "relaxed_in": "r²SCAN", "starting_structure": "a calculated one from the Alexandria database"}, "ground_state": {"method": "r²SCAN", "program": "our DFT code", "energy_above_hull_meV_per_atom": 14, "magnetic_order": "none"}, "notes_on_the_results": {"notes": ["As the Fermi level rises through the gap, the defect's charge goes from +2 to 0, then −2. (+2/0) lies 0.39 eV above the valence-band top and 3.14 eV below the conduction-band bottom. It takes more than one electron at once, but there the charge +1 lies 0.01 eV higher, so near that a negative U isn't shown. (0/−2) lies 2.73 eV above the valence-band top and 0.80 eV below the conduction-band bottom. It takes more than one electron at once (negative U), and there the charge −1 lies 0.14 eV higher.", "Counting from the valence-band top, the study from r²SCAN's energies, in the same gap, has (+2/+1) at 0.39 eV; (+1/0) at 0.48 eV; (0/−2) at 2.72 eV.", "At a charge of −2, it has 2 Be at 2.12 Å and 1 Zn at 2.32 Å, and 3 Se atoms have moved 0.6 to 0.8 Å away from it. At a charge of 0, it has 1 Be at 2.06 Å and 1 Se at 2.28 Å, and one Se atom has moved 0.9 Å away from it. At a charge of +2, it has 1 Be at 2.09 Å and 2 Se at 2.35 to 2.41 Å, and one Be atom has moved 1.1 Å away from it.", "HSE06 often makes so wide a gap too narrow, by a few tenths of an eV or, in the widest, by over 2 eV, so levels may lie further from one edge or both than is given, and one just inside the true gap may be missed."]}, "run_times": {"this_property": ["Our DFT code, r²SCAN single point (12 atoms, 36 k-points): 9 s on 4 vCPUs (Intel Xeon 6975P-C).", "Our DFT code, HSE06 single point with band energies (12 atoms, 3×3×3 k-mesh, bands at 3 k-points): 64 s on 16 vCPUs (Intel Xeon Platinum 8488C).", "Our DFT code, r²SCAN single point with band energies (12 atoms, 100 k-points, bands at 4 k-points): 15 s on 4 vCPUs (AMD EPYC 9R14).", "Our DFT code, r²SCAN DFPT Γ-point phonons, permittivity and Born charges with their ground state (12 atoms, 36 k-points, further k-points of its own for the field's response): 31 s on 16 vCPUs (AMD EPYC).", "pydefect, finite-size charge corrections, 27 runs: 2 to 4 s each on 4 vCPUs, summing to 62 s.", "Its runs, timed or not, include those on the perfect crystal, and the semilocal search for the defect's structures."]}}